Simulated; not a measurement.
{"formula": "ScRhO3", "space_group": "P2_1/c", "property": "surface energy and band edges", "of": {"face": "(1 0 -1)", "termination": "half a plane of O, with Sc at 0.23 Å beneath it as cut"}, "method": {"name": "r²SCAN on a slab, with HSE06 for the band edges that are marked so", "program": "dft", "known_error": "In our tests on ten faces, ionisation energies were on average 0.4 eV off in HSE06 and 0.8 in r²SCAN, and up to 1.1 and 1.7 too low (MgO), and seven faces' affinities 0.3 and 0.4 eV off on average, and up to 0.9 and 1.2; the surface energy is untested."}, "notes": ["The band edges are the crystal's own, and leave out the face's states in the gap.", "The cut leaves half of one plane on each side, and a face that ends in a whole plane can have very different values.", "The cut breaks 14.3 Sc–O (2.07 to 2.25 Å) and 7.1 Rh–O (2.03 to 2.04 Å) bonds per nm², for the two new faces together.", "The slab is bare and stoichiometric. A learned potential (PET-OMat) chose its cut and starting positions, from which r²SCAN relaxed it, with its middle held. A reconstruction may have been missed.", "The remaining notes are on the crystal's structure and ground state.", "In our tests on compounds of Rh, Ir, Pd, Pt or Au with oxygen or a halogen, the gap in r²SCAN was typically 30 to 50% narrower than HSE06's, which may itself be too wide."], "values": {"surface_energy_J_per_m2": 2.07, "ionisation_energy_eV": 4.85, "electron_affinity_eV": 3.32, "ionisation_energy_hse06_eV": 5.78, "electron_affinity_hse06_eV": 2.81, "gap_at_face_eV": 0.25, "filled_surface_states_above_valence_top_eV": 0.35, "empty_surface_states_below_conduction_bottom_eV": 0.93, "tensile_surface_stress_averaged_over_directions_N_per_m": 0.5, "outer_atoms_move_out_from_slab_middle_A": {"O": -0.11}}, "structure": {"cell": {"a": 7.466, "b": 7.45, "c": 10.293, "beta": 133.11}, "sites": [["Sc", "4e", 0.0639, 0.2342, 0.2891], ["Sc", "4e", 0.432, 0.7409, 0.7252], ["Rh", "2a", 0, 0, 0], ["Rh", "2b", 0.5, 0, 0], ["Rh", "2c", 0, 0, 0.5], ["Rh", "2d", 0.5, 0, 0.5], ["O", "4e", 0.0734, 0.7483, 0.9643], ["O", "4e", 0.1471, 0.5452, 0.7535], ["O", "4e", 0.2139, 0.5985, 0.2535], ["O", "4e", 0.2923, 0.1009, 0.5456], ["O", "4e", 0.3484, 0.0361, 0.1081], ["O", "4e", 0.4251, 0.25, 0.3899]], "relaxed_in": "r²SCAN", "starting_structure": "a calculated one from the Materials Project", "slab": {"atoms": 120, "thickness_A": 22.4, "surface_cell": {"a": 7.45, "b": 7.53, "gamma": 90.0}}}, "ground_state": {"method": "r²SCAN", "program": "dft", "energy_above_hull_meV_per_atom": 2, "magnetic_order": "none"}, "notes_on_the_results": {"notes": ["Relaxing forms new Sc–O bonds of 2.11 Å in place of severed ones.", "The remaining notes are on the crystal's structure and ground state.", "An estimate puts this formula's other structure higher. It rests on a stored DFT result in the DFT code's r²SCAN+rVV10, shifted by a fit to the scale of the DFT code's r²SCAN. Only the shift depends on a structure that a learned potential relaxed."]}, "run_times": {"this_property": ["The learned potential PET-OMat, first guess at the structure, which DFT may not use (40 atoms): 12 s on 4 vCPUs (AMD EPYC).", "The learned potential PET-OMat, screening and relaxations of candidate slabs, 4 runs: from 91 s (at most 128 atoms, 1 face) to 12 min (at most 200 atoms, 4 faces) on 16 vCPUs (AMD EPYC), summing to 23 min.", "r²SCAN single point, 17 runs: from 11 s (40 atoms, 36 k-points) to 9.2 min (120 atoms, 64 k-points, cell with vacuum) on 16 vCPUs (AMD EPYC), summing to 42 min.", "r²SCAN relaxation in a fixed cell, 7 runs (cell with vacuum): from 52 s (80 atoms, 9 k-points, 6 steps) to 7.3 min (120 atoms, 25 k-points, 8 steps) on 16 vCPUs (AMD EPYC), summing to 17 min.", "r²SCAN single point with band energies, 3 runs (120 atoms, cell with vacuum): from 2.8 min (16 k-points, bands at 16 k-points) to 9.6 min (64 k-points, bands at 20 k-points) on 16 vCPUs (AMD EPYC), summing to 15 min.", "r²SCAN single point with band energies (40 atoms, 3×3×3 k-mesh, bands at 1 k-point): 17 s on 4 vCPUs (AMD EPYC).", "HSE06 single point with band energies (40 atoms, 3×3×3 k-mesh, bands at 1 k-point): 40 s on 16 vCPUs (AMD EPYC).", "HSE06 single point, 3 runs (80 atoms, 9 k-points, cell with vacuum): 4.0 to 6.0 min each on 16 vCPUs (AMD EPYC), summing to 14 min.", "Together these used 30 vCPU-hours.", "These runs were for 4 cuts of its faces together."]}}